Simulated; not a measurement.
{"formula": "Ni5Rh5Ir2", "space_group": "C2/m", "property": "plasma frequency and Fermi velocity", "method": {"name": "r²SCAN", "program": "The DFT code and BoltzTraP2 26.3.1", "known_error": "In our tests on 28 metals, its plasma frequencies missed the measured ones by 13% in the median and were mostly too high, most of all in the magnets Fe and FeSn, at 1.7 and 2.6 times the measured."}, "notes": ["The sums over the Fermi surface are at 300 K, without spin–orbit coupling. The plasma frequency is Drude's, unscreened. All electrons are taken to have one mean free path λ, which isn't calculated. Correlations that make electrons heavier are left out.", "These are the figures of the magnetic order that is given, and can change much with that order.", "The remaining notes are on the crystal's structure and ground state.", "r²SCAN can give a metal moments that are too large, or that the real one lacks, and can choose the wrong order."], "caution": "Some of these results are doubtful; see the notes after them.", "values": {"plasma_frequency_eV": 4.15, "rms_fermi_velocity_1e5_m_per_s": 2.55, "resistivity_times_mean_free_path_1e-16_ohm_m2": 8.24, "lowest_plasma_frequency_eV": 3.39, "highest_plasma_frequency_eV": 4.5, "resistivity_times_mean_free_path_along_best_axis_1e-16_ohm_m2": 7.06, "resistivity_times_mean_free_path_along_worst_axis_1e-16_ohm_m2": 11.1, "spin_polarisation_of_current_percent": -30}, "structure": {"cell": {"a": 11.219, "b": 3.654, "c": 8.32, "beta": 117.37}, "sites": [["Ni", "2a", 0, 0, 0], ["Ni", "4i", 0.0793, 0, 0.7469], ["Ni", "4i", 0.1662, 0, 0.4996], ["Rh", "2d", 0, 0.5, 0.5], ["Rh", "4i", 0.2489, 0, 0.2542], ["Rh", "4i", 0.3358, 0, 0.0049], ["Ir", "4i", 0.4167, 0, 0.7471]], "relaxed_in": "r²SCAN", "starting_structure": "a calculated one from the Alexandria database"}, "ground_state": {"method": "r²SCAN", "program": "dft", "energy_above_hull_meV_per_atom": 47, "magnetic_order": "ferromagnetic"}, "notes_on_the_results": {"notes": ["The plasma frequency is 4.50 eV along b, 4.48 at 3° from c and 3.39 at 3° from the normal to the bc plane, with a root mean square of 4.15.", "The resistivity times λ is 7.06 × 10⁻¹⁶ Ω m² along b, 7.55 along c and 11.1 normal to the bc plane, with a harmonic mean of 8.24.", "The mean plasma frequency is 2.46 eV for the majority spin and 3.35 eV for the minority spin, which add in squares. In these sums the two spins have 0.64 and 0.65 states per eV and atom, with root-mean-square velocities of 2.14 and 2.89 × 10⁵ m/s. With one relaxation time, the current's spin polarisation is 30%, in favour of the minority spin.", "These figures aren't quite converged: between the two densest k-meshes that were used, the lowest, the middle and the highest plasma frequency differ by 0.11, 0.18 and 0.17 eV, and their root mean square by 4%.", "A check of the slopes at some points suggests that the interpolation makes the plasma frequency about 4% too low."]}, "run_times": {"this_property": ["r²SCAN single point with band energies, 46 runs (12 atoms, 735 k-points, spin-polarised): from 27 s (bands at 144 k-points) to 2.3 min (bands at 320 k-points) on 16 vCPUs, summing to 55 min.", "BoltzTraP2, band interpolation and Boltzmann transport, 4 runs (12 atoms): from 8 s (25 bands, 144 irreducible k-points) to 57 s (28 bands, 2,886 irreducible k-points) on 4 vCPUs (AMD EPYC), summing to 85 s.", "BoltzTraP2, band interpolation and Boltzmann transport (12 atoms, 28 bands, 9,044 irreducible k-points): 4.8 min on 32 vCPUs (AMD EPYC).", "Together these used 17 vCPU-hours."]}}